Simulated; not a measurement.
{"formula": "C26H28N4O10", "space_group": "P-1", "property": "electric field gradients and quadrupole couplings", "method": {"name": "r²SCAN+rVV10", "program": "dft", "known_error": "In our tests on 74 crystals, 83 quadrupole couplings of various elements lay typically 10% from the measured ones, and within 25% four times in five, though small ones can be far off."}, "notes": ["The gradients are for atoms at rest. Vzz is the tensor's principal value of largest size. A coupling is the size of eQVzz/h, for the isotope's tabulated quadrupole moment Q (Stone, IAEA, INDC(NDS)-0833, 2021). A site's number counts its element's sites in the structure's order.", "Our tests had no ²H, and no ¹⁴N in a molecule. Where water or a CH₃, NH₃ or NH₄ group turns, a measured coupling is an average, and can be far smaller."], "caution": "Some of these results are doubtful; see the notes after them.", "structure": {"cell": {"a": 4.808, "b": 10.875, "c": 12.665, "alpha": 112.27, "beta": 96.28, "gamma": 93.5}, "sites": [["C", "2i", 0.0242, 0.0439, 0.4718], ["C", "2i", 0.0441, 0.4292, 0.3423], ["C", "2i", 0.0498, 0.5035, 0.2637], ["C", "2i", 0.1174, 0.8766, 0.6844], ["C", "2i", 0.1425, 0.6995, 0.0944], ["C", "2i", 0.1646, 0.9679, 0.6256], ["C", "2i", 0.1792, 0.3, 0.2947], ["C", "2i", 0.1837, 0.8988, 0.051], ["C", "2i", 0.26, 0.1412, 0.5139], ["C", "2i", 0.3164, 0.2305, 0.4538], ["C", "2i", 0.394, 0.0647, 0.6656], ["C", "2i", 0.4416, 0.1516, 0.6101], ["C", "2i", 0.4369, 0.7056, 0.953], ["H", "2i", 0.0659, 0.3411, 0.7576], ["H", "2i", 0.0152, 0.9246, 0.1037], ["H", "2i", 0.0955, 0.2439, 0.2045], ["H", "2i", 0.1738, 0.59, 0.6458], ["H", "2i", 0.1186, 0.9011, 0.9665], ["H", "2i", 0.1564, 0.4951, 0.4266], ["H", "2i", 0.2069, 0.599, 0.0739], ["H", "2i", 0.3694, 0.9715, 0.0931], ["H", "2i", 0.3529, 0.2398, 0.0172], ["H", "2i", 0.3595, 0.7089, 0.87], ["H", "2i", 0.4058, 0.3202, 0.3019], ["H", "2i", 0.3788, 0.7726, 0.3588], ["H", "2i", 0.4516, 0.6023, 0.9422], ["H", "2i", 0.4629, 0.9278, 0.2596], ["O", "2i", -0.0147, 0.7458, 0.1686], ["O", "2i", 0.084, 0.3884, 0.7028], ["O", "2i", 0.1652, 0.467, 0.1775], ["O", "2i", 0.2794, 0.8792, 0.767], ["O", "2i", 0.4787, 0.6858, 0.5158], ["N", "2i", 0.1254, 0.2136, 0.3567], ["N", "2i", 0.2481, 0.765, 0.0354]], "relaxed_in": "r²SCAN+rVV10", "starting_structure": "a measured one from the Crystallography Open Database"}, "values": {"sites": {"C1": {"Vzz_1e21_V_per_m2": 2.81, "asymmetry": 0.07}, "C2": {"Vzz_1e21_V_per_m2": 0.82, "asymmetry": 1.0}, "C3": {"Vzz_1e21_V_per_m2": 3.87, "asymmetry": 0.78}, "C4": {"Vzz_1e21_V_per_m2": 3.28, "asymmetry": 0.73}, "C5": {"Vzz_1e21_V_per_m2": 3.6, "asymmetry": 0.62}, "C6": {"Vzz_1e21_V_per_m2": 2.28, "asymmetry": 0.55}, "C7": {"Vzz_1e21_V_per_m2": 3.62, "asymmetry": 0.42}, "C8": {"Vzz_1e21_V_per_m2": 3.18, "asymmetry": 0.1}, "C9": {"Vzz_1e21_V_per_m2": 2.43, "asymmetry": 0.53}, "C10": {"Vzz_1e21_V_per_m2": 3.23, "asymmetry": 0.78}, "C11": {"Vzz_1e21_V_per_m2": 3.63, "asymmetry": 0.08}, "C12": {"Vzz_1e21_V_per_m2": 3.63, "asymmetry": 0.13}, "C13": {"Vzz_1e21_V_per_m2": 3.28, "asymmetry": 0.07}, "H1": {"Vzz_1e21_V_per_m2": 2.2, "asymmetry": 0.15, "isotope": "2H", "quadrupole_coupling_size_MHz": 0.152, "highest_NQR_line_MHz": 0.12}, "H2": {"Vzz_1e21_V_per_m2": 2.74, "asymmetry": 0.05, "isotope": "2H", "quadrupole_coupling_size_MHz": 0.19, "highest_NQR_line_MHz": 0.145}, "H3": {"Vzz_1e21_V_per_m2": 2.8, "asymmetry": 0.07, "isotope": "2H", "quadrupole_coupling_size_MHz": 0.193, "highest_NQR_line_MHz": 0.148}, "H4": {"Vzz_1e21_V_per_m2": 2.73, "asymmetry": 0.04, "isotope": "2H", "quadrupole_coupling_size_MHz": 0.189, "highest_NQR_line_MHz": 0.144}, "H5": {"Vzz_1e21_V_per_m2": 2.74, "asymmetry": 0.08, "isotope": "2H", "quadrupole_coupling_size_MHz": 0.189, "highest_NQR_line_MHz": 0.146}, "H6": {"Vzz_1e21_V_per_m2": 2.69, "asymmetry": 0.03, "isotope": "2H", "quadrupole_coupling_size_MHz": 0.186, "highest_NQR_line_MHz": 0.141}, "H7": {"Vzz_1e21_V_per_m2": 2.54, "asymmetry": 0.06, "isotope": "2H", "quadrupole_coupling_size_MHz": 0.175, "highest_NQR_line_MHz": 0.134}, "H8": {"Vzz_1e21_V_per_m2": 2.6, "asymmetry": 0.07, "isotope": "2H", "quadrupole_coupling_size_MHz": 0.18, "highest_NQR_line_MHz": 0.138}, "H9": {"Vzz_1e21_V_per_m2": 2.79, "asymmetry": 0.06, "isotope": "2H", "quadrupole_coupling_size_MHz": 0.193, "highest_NQR_line_MHz": 0.147}, "H10": {"Vzz_1e21_V_per_m2": 2.74, "asymmetry": 0.07, "isotope": "2H", "quadrupole_coupling_size_MHz": 0.19, "highest_NQR_line_MHz": 0.146}, "H11": {"Vzz_1e21_V_per_m2": 2.81, "asymmetry": 0.07, "isotope": "2H", "quadrupole_coupling_size_MHz": 0.194, "highest_NQR_line_MHz": 0.149}, "H12": {"Vzz_1e21_V_per_m2": 2.83, "asymmetry": 0.03, "isotope": "2H", "quadrupole_coupling_size_MHz": 0.195, "highest_NQR_line_MHz": 0.148}, "H13": {"Vzz_1e21_V_per_m2": 2.82, "asymmetry": 0.07, "isotope": "2H", "quadrupole_coupling_size_MHz": 0.195, "highest_NQR_line_MHz": 0.149}, "H14": {"Vzz_1e21_V_per_m2": 2.88, "asymmetry": 0.03, "isotope": "2H", "quadrupole_coupling_size_MHz": 0.199, "highest_NQR_line_MHz": 0.151}, "O1": {"Vzz_1e21_V_per_m2": -12.3, "asymmetry": 0.59, "isotope": "17O", "quadrupole_coupling_size_MHz": 7.58, "highest_NQR_line_MHz": 2.15}, "O2": {"Vzz_1e21_V_per_m2": 12.4, "asymmetry": 0.21, "isotope": "17O", "quadrupole_coupling_size_MHz": 7.67, "highest_NQR_line_MHz": 2.28}, "O3": {"Vzz_1e21_V_per_m2": -14.8, "asymmetry": 0.05, "isotope": "17O", "quadrupole_coupling_size_MHz": 9.15, "highest_NQR_line_MHz": 2.74}, "O4": {"Vzz_1e21_V_per_m2": -15.7, "asymmetry": 0.08, "isotope": "17O", "quadrupole_coupling_size_MHz": 9.72, "highest_NQR_line_MHz": 2.91}, "O5": {"Vzz_1e21_V_per_m2": -16.0, "asymmetry": 0.01, "isotope": "17O", "quadrupole_coupling_size_MHz": 9.88, "highest_NQR_line_MHz": 2.96}, "N1": {"Vzz_1e21_V_per_m2": -6.35, "asymmetry": 0.02, "Vzz_axis": "at 89° to its shortest bond (to C)", "isotope": "14N", "quadrupole_coupling_size_MHz": 3.14, "highest_NQR_line_MHz": 2.37}, "N2": {"Vzz_1e21_V_per_m2": -7.42, "asymmetry": 0.11, "Vzz_axis": "at 89° to its shortest bond (to C)", "isotope": "14N", "quadrupole_coupling_size_MHz": 3.67, "highest_NQR_line_MHz": 2.85}}}, "ground_state": {"method": "r²SCAN+rVV10", "program": "dft", "energy_above_hull_meV_per_atom": 167, "magnetic_order": "none"}, "notes_on_the_results": {"notes": ["By Löwdin's projections, N1's p orbital along the axis of Vzz holds 1.52 electrons, and the two across it 1.20 each on average; N2's p orbital along the axis of Vzz holds 1.53 electrons, and the two across it 1.18 each on average. These counts move charge from anions to cations, so they compare only between sites with like neighbours, and to about 0.03 electron. In our tests such counts followed large changes of a gradient, but not always those of about 10%.", "Where the asymmetry is near 1, Vzz's sign and axis say little.", "The remaining notes are on the crystal's structure and ground state.", "In our tests on crystals of molecules, so narrow a gap in r²SCAN+rVV10 was typically 25 to 40% narrower than HSE06's, which may itself be too narrow."]}, "run_times": {"this_property": ["r²SCAN+rVV10 single point with electric field gradients (68 atoms, 72 k-points): 36 s on 16 vCPUs (Intel Xeon).", "r²SCAN+rVV10 single point (68 atoms, 72 k-points): 36 s on 16 vCPUs (AMD EPYC).", "Together these used 19 vCPU-minutes."]}}